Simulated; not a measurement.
{"material": "amorphous Si₂N₂O", "defect": "interstitial Au", "method": "These results are calculated by density functional theory, in the hybrid HSE06 unless a key names another functional. The film is modelled by 6 periodic cells, with no surface, which were chosen from 32 for a low energy, a wide gap and few dangling bonds. First the learned potential PET-MAD-S 1.6 quenched 1 from the melt at about 60 K/ps, with springs to keep hot anions from pairing; learned NEP potentials quenched 5 from the melt at about 4 K/ps and a chosen density, with springs against gas molecules, and the learned PET-MAD-S 1.6 annealed those. r²SCAN then aged each by keeping whichever of over 100 local disturbances lowered it, and r²SCAN+rVV10 relaxed it to zero stress. Plain r²SCAN then relaxed its atoms once more. Each site is a random hollow of a cell. The film only relaxes about the defect, and isn't melted or annealed with it, so an impurity that was there during growth may be bonded otherwise. The search can move the defect by a bond or more, and to another place at each charge. Our plane-wave PAW DFT code relaxed each charge at fixed volume and spin, first in r²SCAN (500 eV) from distorted starts and from the neighbouring charges' structures, and then in HSE06 (450 eV) from the best of those, at the k-point (¼, ¼, ¼), with Γ too for the band edges. Spin–orbit coupling and zero-point motion are left out. Charged cells have Kumagai and Oba's correction, and vertical levels that of Gake et al., both in our own code, with the film's dielectric constants from perturbation theory in r²SCAN, at Γ in one to three of its cells.", "known_error": "In our tests, mostly on vacancies, H and main-group guests in oxides and nitrides, a site's thermodynamic level in HSE06 moved by 0.05 eV in VASP at the same structures (root mean square), by 0.2 in a cell four times as large, and by 0.2 with 60% more starts, which moved a mean of six sites by 0.1. Most hardly moved, and a few by 1 eV or more. Those starts moved HSE06's vertical levels by 0.4 eV, and formation energies in both HSE06 and r²SCAN by 0.2, apart from two sites in Si₃N₄. Where we compared them, HSE06's gaps of such cells lay from about 1.5 eV under measured ones (SiO₂ and AlN) to about 1 over (Nb₂O₅), so whether a level near an edge is in a real film's gap isn't settled.", "check_against_measurements": "We found no measured level of an identified defect in an amorphous nitride. In HSE06, eleven vertical levels in amorphous oxides were 0.9 eV from measured absorption, photoemission and detrapping energies (root mean square), which misses our bar of 0.6, though an absorption also has the attraction that these leave out. The error in a change was 1.2 eV, against 2.1 for predicting none. HSE06's thermodynamic levels in two silicate glasses failed against redox potentials in melts: under 80% of pairs were in order, and changes were worse than predicting none. A melt compensates each charge and these cells don't, and the errors follow the defect's charge, by about 1 eV for each unit.", "definitions": "A level is the Fermi level at which two relaxed charges are equal in energy, whatever barrier lies between them. A vertical level keeps the atoms of its first charge, and has no attraction between electron and hole. Each method's edges are its own highest filled and lowest empty levels of the same cell with nothing added. They can be tail states, and they and the film's own traps can lie on the miscoordinated atoms that a fast quench leaves. U is the level at which a charge gains an electron less that at which it loses one. It is given only at sites where every carrier is on or beside the defect, and the spin on the Au changes in both steps with no bond between anions made or broken, so its mean needn't be the difference of the mean levels. A carrier counts as spread if under about half of it lies in a sphere of 15 atoms' volume. So small a cell can't hold a shallow, hydrogen-like state. A state with no unpaired electron is spin-restricted. Each method has its own state of each charge, which is the lowest that it found, except that one with a spread carrier has to be 0.7 eV lower to count, and one with a carrier trapped elsewhere 0.5 eV. Charges that weren't tried can be lower, as the film itself can trap further carriers. A bond is any contact within 0.45 Å of the covalent radii's sum that no third atom bridges at over 80°. Formation energies have the Fermi level at the method's own valence edge, and exchange atoms with fcc Au. They leave out what the glass itself gained, where undoing the defect shows a gain. If the Au held all the change, its formal valence would be the charge. An atom's spin or share is that in its Voronoi cell.", "charges_tried": ["+2", "+1", "0", "−1"], "charges_left_out_as_too_large_for_the_cell": ["+3"], "site": "5 of 6", "place_angstrom": [10.84, 5.04, 8.65], "the_host_cells_atoms_by_number_of_bonds_in_r2scan": {"N": {"2": 1, "3": 41, "4": 2}, "O": {"2": 22}, "Si": {"4": 43, "5": 1}}, "structure_before_relaxing_made_from_the_r2scan_host": {"lattice_angstrom": [[11.337, 0.254, -0.166], [0.25, 10.984, -0.148], [-0.163, -0.148, 10.613]], "positions_angstrom": {"N1": [8.77, 9.13, 2.86], "N2": [8.17, 6.69, 4.06], "N3": [2.21, 6.44, 2.21], "N4": [10.74, 3.15, 1.56], "N5": [10.92, 9.67, 0.27], "N6": [0.51, 2.91, 10.1], "N7": [9.17, 7.46, 9.51], "N8": [11.46, 5.09, 3.51], "N9": [9.17, 4.62, 10.14], "N10": [5.64, 9.97, 2.73], "N11": [2.77, 4.83, 10.33], "N12": [8.68, 7.69, 6.68], "N13": [3.48, 1.18, 2.65], "N14": [6.34, 8.63, 5.38], "N15": [10.79, 10.63, 2.88], "N16": [7.32, 0.22, 6.13], "N17": [9.13, 4.55, 5.44], "N18": [8.39, 0.29, 0.86], "N19": [7.36, 4.24, 8.06], "N20": [2.13, 9.41, 2.17], "N21": [6.39, 2.25, 1.66], "N22": [6.63, 4.73, 0.22], "N23": [3.69, 10.61, 0.24], "N24": [2.83, 3.4, 8.26], "N25": [6.66, 5.74, 5.85], "N26": [4.66, 9.15, 8.93], "N27": [-0.02, 8.02, 7.86], "N28": [7.24, 9.33, 8.19], "N29": [7.6, 2.59, 5.81], "N30": [10.2, 1.32, 5.37], "N31": [10.31, 1.21, 9.96], "N32": [4.44, 4.2, 2.03], "N33": [9.78, 2.94, 7.61], "N34": [3.45, 2.3, 0.21], "N35": [5.73, 0.41, 10.11], "N36": [-0.3, 5.66, 1.09], "N37": [4.19, 8.08, 0.94], "N38": [4.15, 10.43, 4.59], "N39": [1.0, 0.55, 1.45], "N40": [5.65, 1.64, 4.31], "N41": [7.08, 4.03, 3.27], "N42": [8.21, 1.09, 3.54], "N43": [3.41, 0.74, 8.56], "N44": [2.04, 3.66, 2.07], "O45": [8.64, 6.83, 1.38], "O46": [0.62, 1.98, 3.82], "O47": [2.84, 9.79, 6.75], "O48": [6.75, 6.8, 8.35], "O49": [4.02, 7.91, 3.65], "O50": [6.67, 9.06, 0.22], "O51": [5.06, 2.29, 6.97], "O52": [0.52, 1.46, 7.72], "O53": [2.27, 8.54, 9.3], "O54": [2.73, 1.44, 6.12], "O55": [5.36, 10.58, 6.89], "O56": [0.43, 7.13, 10.02], "O57": [11.25, 7.84, 2.88], "O58": [0.29, 3.57, 5.98], "O59": [11.05, 6.5, 5.73], "O60": [10.46, 8.98, 5.14], "O61": [1.41, 10.69, 4.75], "O62": [4.72, 5.31, 7.98], "O63": [9.66, 9.9, 8.8], "O64": [2.25, 6.2, 8.05], "O65": [7.69, 2.3, 9.94], "O66": [6.42, 7.59, 2.35], "Si67": [3.5, 2.73, 1.89], "Si68": [10.39, 7.86, 6.36], "Si69": [8.01, 7.57, 2.63], "Si70": [0.58, 3.35, 2.93], "Si71": [7.11, 1.43, 0.35], "Si72": [10.76, 5.04, 5.11], "Si73": [2.3, 3.22, 9.9], "Si74": [8.93, 10.81, 2.35], "Si75": [6.29, 5.47, 7.53], "Si76": [9.74, 10.73, 10.17], "Si77": [7.59, 3.95, 9.79], "Si78": [2.58, -0.01, 1.77], "Si79": [4.69, 0.44, 3.59], "Si80": [3.08, 7.94, 2.29], "Si81": [6.16, 4.05, 1.64], "Si82": [10.33, 8.99, 3.55], "Si83": [6.17, 1.63, 5.98], "Si84": [8.44, 3.68, 6.85], "Si85": [0.15, 1.75, 0.7], "Si86": [1.32, 7.36, 8.69], "Si87": [10.75, 4.36, 0.34], "Si88": [8.49, 1.17, 5.27], "Si89": [0.49, 6.15, 2.53], "Si90": [9.52, 6.41, 0.11], "Si91": [6.78, 9.85, 6.6], "Si92": [10.94, 2.48, 6.42], "Si93": [6.19, 9.74, 9.46], "Si94": [2.82, 10.85, 5.51], "Si95": [10.83, 2.22, 8.73], "Si96": [7.42, 7.27, 5.51], "Si97": [6.92, 2.29, 3.3], "Si98": [4.01, 0.77, 10.15], "Si99": [7.69, 5.04, 4.53], "Si100": [-0.05, 0.58, 4.32], "Si101": [3.54, 8.89, 10.19], "Si102": [3.5, 2.04, 7.45], "Si103": [8.02, 7.8, 8.29], "Si104": [5.09, 9.05, 4.19], "Si105": [0.59, 9.96, 1.65], "Si106": [10.56, 8.5, 9.36], "Si107": [3.0, 5.06, 1.48], "Si108": [4.04, 10.19, 7.76], "Si109": [3.27, 5.05, 8.63], "Si110": [5.71, 8.76, 1.49], "Au111": [10.84, 5.04, 8.65]}}, "gap_in_hse06_ev": 4.71, "gap_in_r2scan_ev": 3.81, "levels": [{"charges": "+2/+1", "above_valence_edge_in_hse06_ev": -0.2, "below_conduction_edge_in_hse06_ev": 4.91, "above_valence_edge_in_r2scan_ev": -0.56, "notes_on_hse06": ["Here it lies below the valence edge, so charge +2 is at best metastable.", "Here a carrier lies mainly on the film's atoms beyond the defect's first neighbours at charge +2, in a trap that the film has anyway or that the defect made."]}, {"charges": "+1/0", "above_valence_edge_in_hse06_ev": 1.91, "below_conduction_edge_in_hse06_ev": 2.8, "above_valence_edge_in_r2scan_ev": 1.18}, {"charges": "0/−1", "above_valence_edge_in_hse06_ev": 1.86, "below_conduction_edge_in_hse06_ev": 2.85, "above_valence_edge_in_r2scan_ev": 1.15}, {"charges": "+1/−1", "above_valence_edge_in_hse06_ev": 1.88, "below_conduction_edge_in_hse06_ev": 2.83, "above_valence_edge_in_r2scan_ev": 1.16}], "vertical_levels": [{"from_charge": "+1", "to_charge": "0", "above_valence_edge_in_hse06_ev": 3.15, "below_conduction_edge_in_hse06_ev": 1.56}, {"from_charge": "0", "to_charge": "+1", "above_valence_edge_in_hse06_ev": 0.94, "below_conduction_edge_in_hse06_ev": 3.77}, {"from_charge": "0", "to_charge": "−1", "above_valence_edge_in_hse06_ev": 3.38, "below_conduction_edge_in_hse06_ev": 1.33}], "u_by_charge_in_hse06_ev": {"0": -0.05}, "states_in_hse06": [{"charge": "+2", "unpaired_electrons": 1, "carriers": "some trapped elsewhere in the film", "formation_energy_in_r2scan_ev": 2.7, "correction_included_in_hse06_ev": 1.66, "bonds_of_the_added_Au": "N at 2.49 Å", "atoms_with_most_spin": [{"atom": "N22", "spin": 0.83, "from_the_added_atom_angstrom": 4.8, "bonds": "Si at 1.74, Si at 1.74 Å"}], "unpaired_electrons_tried_in_either_method": [1], "starts": {"HSE06": 3, "r²SCAN": 16}, "largest_force_ev_per_angstrom": 0.032, "relaxed_positions_of_atoms_that_moved_over_0.15_angstrom": {"Au111": [10.33, 5.46, 8.14]}}, {"charge": "+1", "unpaired_electrons": 0, "carriers": "on or beside the defect", "lowest_of_the_charges_tried_at_fermi_levels": "below 1.88 eV", "formation_energy_in_r2scan_ev": 2.14, "correction_included_in_hse06_ev": 0.59, "bonds_of_the_added_Au": "N at 2.31 Å", "unpaired_electrons_tried_in_either_method": [0, 2], "starts": {"HSE06": 2, "r²SCAN": 21}, "largest_force_ev_per_angstrom": 0.016, "relaxed_positions_of_atoms_that_moved_over_0.15_angstrom": {"N9": [9.26, 4.67, 10.02], "O59": [11.01, 6.39, 5.91], "Au111": [10.32, 5.44, 8.12]}}, {"charge": "0", "unpaired_electrons": 1, "carriers": "on or beside the defect", "formation_energy_in_r2scan_ev": 3.32, "bonds_of_the_added_Au": "Si at 2.90, Si at 2.91 Å", "atoms_with_most_spin": [{"atom": "Au111", "spin": 0.53}], "unpaired_electrons_tried_in_either_method": [1], "starts": {"HSE06": 1, "r²SCAN": 16}, "largest_force_ev_per_angstrom": 0.009, "relaxed_positions_of_atoms_that_moved_over_0.15_angstrom": {"Au111": [10.93, 5.34, 8.25]}}, {"charge": "−1", "unpaired_electrons": 0, "carriers": "on or beside the defect", "lowest_of_the_charges_tried_at_fermi_levels": "above 1.88 eV", "formation_energy_in_r2scan_ev": 4.47, "correction_included_in_hse06_ev": -0.06, "bonds_of_the_added_Au": "Si at 2.34, Si at 2.58 Å", "unpaired_electrons_tried_in_either_method": [0], "starts": {"HSE06": 1, "r²SCAN": 20}, "largest_force_ev_per_angstrom": 0.025, "relaxed_positions_of_atoms_that_moved_over_0.15_angstrom": {"N4": [10.89, 3.27, 1.29], "N6": [1.11, 2.19, 9.96], "N9": [8.85, 4.76, 10.35], "N22": [6.37, 4.67, 0.15], "N24": [3.01, 3.41, 8.26], "N33": [9.75, 2.76, 7.55], "N34": [3.8, 2.34, 0.27], "N36": [-0.55, 5.81, 1.17], "O45": [8.35, 7.03, 1.34], "O46": [0.46, 2.05, 3.71], "O52": [0.56, 1.42, 7.52], "O66": [6.31, 7.67, 2.52], "Si73": [2.54, 3.08, 9.91], "Si85": [0.31, 1.73, 0.58], "Si87": [10.59, 4.56, 0.21], "Si90": [9.3, 6.53, 0.19], "Si95": [11.06, 2.22, 8.67], "Au111": [11.39, 4.79, 8.73]}}]}